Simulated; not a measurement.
{"material": "amorphous Ge₄₄Sb₂₀S₃₆", "nominal_atomic_percent": {"Ge": 44.0, "S": 36.0, "Sb": 20.0}, "how_its_cells_were_made": "A learned potential (a NEP) cooled 6 melts of about 100 atoms (starting temperature 1200 K) at 0.7 K/ps, under 0.3 GPa, and another, PET-MAD, annealed them. VASP, in r²SCAN+rVV10 without spin, then relaxed each glass's atoms and volume at 0 K. The melts were cooled under a load, which was chosen to bring six trial glasses near their measured densities. So fast a quench leaves more disorder than a real glass has, and the composition may really crystallise or unmix.", "cell": "Number 2 of 6. One cell's values scatter about the glass's.", "atoms_in_the_cell": {"Ge": 44, "S": 36, "Sb": 20}, "structure": {"method": "A learned potential's quench, last relaxed in r²SCAN+rVV10 by our DFT code.", "cubic_cell_side_angstrom": 13.677, "positions_angstrom": {"Ge": [[6.89, 11.67, 0.98], [11.86, 8.75, 2.65], [4.06, 10.44, 5.52], [12.56, 4.82, 10.56], [11.35, 11.66, 7.27], [6.6, 5.21, 2.46], [3.63, 6.23, 5.8], [5.05, 10.22, 0.27], [3.67, 7.52, 1.52], [0.07, 13.1, 1.63], [8.48, 7.46, 6.99], [0.15, 11.52, 9.73], [11.13, 10.88, 1.79], [8.74, 10.26, 1.68], [1.87, 1.88, 1.1], [10.66, 12.53, 11.54], [5.32, 3.17, 7.12], [3.9, 7.35, 11.27], [4.83, 6.63, 3.55], [0.85, 9.13, 6.36], [7.58, 13.18, 12.82], [11.84, 10.9, 13.11], [2.89, 5.3, 12.47], [8.29, 5.01, 7.29], [3.86, 10.88, 10.67], [9.3, 7.86, 4.74], [7.34, 4.81, 9.55], [2.24, 13.44, 4.62], [5.4, 12.42, 8.65], [5.17, 7.86, 13.27], [7.19, 12.93, 4.62], [10.61, 4.01, 4.16], [13.63, 5.37, 5.14], [1.52, 3.52, 4.65], [5.33, 12.44, 6.18], [7.93, 9.65, 3.86], [9.65, 7.74, 10.47], [1.4, 6.62, 9.13], [0.71, 8.89, 0.21], [5.75, 8.75, 4.62], [11.22, 1.8, 7.83], [8.84, 2.35, 1.19], [8.2, 3.0, 11.06], [10.45, 3.91, 6.63]], "S": [[6.53, 4.79, 5.9], [12.28, 12.31, 3.15], [12.48, 4.93, 3.2], [13.32, 1.63, 1.58], [0.35, 8.92, 2.52], [0.09, 8.29, 8.39], [1.54, 7.07, 5.06], [6.78, 0.41, 9.23], [0.01, 12.37, 7.49], [2.4, 13.53, 2.22], [9.39, 0.37, 0.2], [5.88, 12.5, 2.82], [12.27, 8.66, 12.87], [3.28, 12.66, 9.41], [3.43, 9.79, 1.78], [8.52, 11.68, 11.45], [11.45, 8.51, 4.83], [2.44, 9.22, 11.06], [7.38, 6.9, 10.32], [8.82, 8.41, 0.35], [5.08, 4.51, 9.16], [10.29, 0.02, 6.84], [2.21, 11.23, 4.47], [3.09, 4.03, 6.32], [10.55, 5.58, 9.83], [4.3, 11.9, 12.6], [0.35, 6.47, 11.2], [1.91, 3.59, 11.3], [6.41, 8.43, 6.8], [3.03, 9.46, 7.3], [5.77, 10.4, 9.63], [8.79, 11.41, 4.98], [11.46, 11.26, 9.72], [3.99, 0.55, 5.75], [9.69, 8.72, 8.31], [4.74, 4.12, 13.22]], "Sb": [[2.55, 1.37, 12.13], [0.68, 11.75, 13.13], [3.0, 3.9, 2.45], [0.23, 1.23, 7.94], [13.64, 0.35, 11.22], [0.07, 1.3, 5.04], [9.1, 5.85, 3.03], [4.12, 7.08, 8.5], [9.46, 4.25, 13.05], [1.5, 5.98, 0.99], [10.87, 7.01, 0.92], [6.71, 5.69, 13.47], [6.38, 2.5, 2.33], [11.92, 6.01, 7.17], [10.37, 1.52, 10.36], [6.12, 1.33, 11.43], [12.0, 2.86, 12.28], [0.21, 4.34, 8.33], [7.83, 1.83, 4.79], [10.29, 1.57, 3.28]]}}, "density": {"method": "The volume that VASP's r²SCAN+rVV10 gave after the learned potential's quench.", "known_error": "It was about 4% under the measured density in 32 chalcogenide glasses and films.", "g_per_cm3": 4.4}, "thermal_conductivity": {"method": "Calculated by the harmonic theory of Allen and Feldman, in r²SCAN+rVV10 without spin, by our plane-wave PAW DFT code. That relaxed the cell's atoms again at its volume, to 0.003 eV/Å, and found its force constants by perturbation theory, at 300 eV and Γ. They were interpolated to 4×4×4 wavevectors. The long-ranged forces of the Born charges are left out in this cell, and the levels there are smeared by 0.05 eV. A mode's diffusivity sums its couplings to the others by the heat flux, and we gave that sum's delta function a Gaussian's standard deviation of 0.5 meV, which is four spacings of the lower half of the modes. The modes have Bose–Einstein statistics, and the structure is frozen at every temperature. Anharmonicity, the long free paths of sound waves, any electrons' heat and a film's interfaces are left out.", "known_error": "It usually reads low, and it failed its check on changes. For about 35 chalcogenide glasses and films at room temperature, it gave a median of about 0.75 of the measured value, and 0.6 to 1.15 for eight in ten. Most bulk selenides read about 0.7, as did Ge₂Sb₂Te₅, the best-measured film, while one laboratory's films and two Te-rich glasses mostly read high. It followed the changes among bulk Ge–Ga–Se glasses, but among like tellurides it did worse than assuming none. Other temperatures are unchecked, and many such glasses soften or crystallise below 600 K.", "at_300_k_w_per_m_k": 0.208, "along_x_y_and_z_at_300_k_w_per_m_k": [0.203, 0.203, 0.216], "by_temperature_w_per_m_k": {"100 K": 0.18, "150 K": 0.196, "200 K": 0.202, "250 K": 0.206, "300 K": 0.208, "400 K": 0.21, "500 K": 0.211, "600 K": 0.211}, "notes_on_the_results": {"cautions": ["Its response to a field was very uneven, or off by over 10% by the program's estimate, so it was run again without the field."]}}, "run_times": ["r²SCAN+rVV10 relaxation, perturbation theory with a field and Allen–Feldman sums in our DFT code (100 atoms): 715 s on 16 vCPUs (AMD EPYC).", "r²SCAN+rVV10 relaxation, perturbation theory and Allen–Feldman sums in our DFT code (100 atoms): 554 s on 16 vCPUs (AMD EPYC)."]}